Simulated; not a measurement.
{"series": "The residual resistivity of Ir (fcc) with Ar on sites of Ir", "what_changes": "their number", "about": "These values are gathered from the members' own records, and the series may have further members that aren't given here. A pair of members is compared in the methods that have both. The methods disagree on it if two put it in opposite orders, each by more than any stated margin, and it's otherwise too close to tell if one is within that margin. Signs are counted likewise. A percentage is null where the mean size is within the margin. Agreement between methods doesn't show that they're right.", "quantities": [{"quantity": "the residual resistivity, in µΩ·cm", "methods_and_checks": ["The Kubo–Greenwood formula on plane-wave DFT in VASP, with our own extrapolation from an added scattering rate η to none, in three random supercells of about 200 sites, with their atoms at rest after relaxations by a learned potential and then PBEsol. The cells' scatter leaves a value unsure by several per cent or more, in all the methods alike, so close members' order is unsure. We didn't calculate whether a crystal would hold so much disorder. We compared about 680 of our results with about 3 defects for each 100 sites, in PBEsol, with the dilute limit by another method and program, which they needn't match exactly. In hosts with ample carriers, about 530 defects with no spin gave a median of 0.99 times that limit, with four fifths between 0.78 and 1.22 times, and all between 0.3 and 2.5. Another 70 weak scatterers, whose limit is under 5 µΩ·cm, gave 0.8 to 2.3 times, and 34 that were run with spin 0.2 to 1.9. In semimetals and other hosts with few carriers, 46 gave 0.1 to 3.3 times. That leaves out the cases that we call unresolved and ten whose guests lay in another place, and no larger amount was compared. The functionals share these errors, so their spread is no bound on them. This method narrowly passed its lab check on crystals. r²SCAN (or PBEsol, for three with moments) was off by a factor of 1.32 on average, where our limit for passing is 1.35, against the measured residual resistivities of 21 crystals with 2 to 26% of vacancies or solutes. It gave 0.6 to 1.3 times the measured value, but 3.5 times for one nitride whose perfect crystal is unstable. It put in the right order all ten pairs that differ only in amount, and whose measured values differ by over 20%. None had interstitials or exchanged atoms, and none was of NiAl, TiN, Ru, Mo, Rh or Ir."], "members": [{"member": "2.9 for each 100 of all its sites", "r²SCAN": 15.7, "PBEsol": 15.7, "LDA": 15.5}, {"member": "5.8 for each 100 of all its sites", "r²SCAN": 29.6, "PBEsol": 29.3, "LDA": 29.0}], "agreement": {"margin": 2.0, "all methods": {"on_each_member's_sign": {"agree": 2, "disagree": 0}, "on_each_pair's_order": {"agree": 1, "disagree": 0}}, "PBEsol against r²SCAN": {"on_each_member's_sign": {"agree": 2, "disagree": 0}, "on_each_pair's_order": {"agree": 1, "disagree": 0}, "mean_difference": -0.15, "mean_absolute_difference_as_percent_of_the_mean_size": 0.7, "mean_absolute_difference_in_changes_between_members_as_percent_of_their_mean_size": 2.2}, "LDA against r²SCAN": {"on_each_member's_sign": {"agree": 2, "disagree": 0}, "on_each_pair's_order": {"agree": 1, "disagree": 0}, "mean_difference": -0.4, "mean_absolute_difference_as_percent_of_the_mean_size": 1.8, "mean_absolute_difference_in_changes_between_members_as_percent_of_their_mean_size": 2.9}}}]}